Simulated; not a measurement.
{"formula": "Ba2NiAu6Ge", "space_group": "R-3m", "property": "orbital make-up of the electronic states", "method": {"name": "r²SCAN, with Löwdin's projections of the states", "program": "our DFT code", "known_error": "In our tests on 61 crystals, our DFT code and VASP agreed within 0.05 eV on a centre and 1 point on a share nine times in ten, but another choice of orbitals often changes a share by 10 to 60% of itself, and typically moves a centre by 0.1 eV, or by 0.3 for an early metal's d and 0.7 for a metal's p."}, "notes": ["Our DFT code projects the states on free atoms' orbitals, made orthogonal by Löwdin's method, and our own script averages over energy, so counts and shares are approximate.", "A shell's centre is the mean energy of the middle 80% of its filled states, over all its element's atoms, and its marks are the means around their 10% and 90% points. Its count includes its share of the bonds, so a formally empty shell has one too.", "Energies are from the Fermi level, and states are counted down to −12 eV, or −17 for Ba 5p, Ge 4s and Ge 4p. A shell may have gaps between its marks, so its centre is a mean and needn't be a level. Weight in a distant band can pull a mark far out, and the centre too.", "Densities of states are of both spins, and are converged to about 5%, except beside narrow peaks and in dips. Those at the Fermi level are averaged over about 0.1 eV, so beside a steep edge they take in its tail.", "The rest of the states lies in shells that aren't named, such as most elements' outer s, or in no orbital, as between the atoms. Most metals' empty p shells aren't projected on, so their neighbours' counts and shares take in part of that weight.", "The empty d shell of Ba is projected on for the shares, and not for the counts.", "The d shell of Ba is wide enough to take in part of the neighbours' states, so its weight at the Fermi level can be too high.", "These states are calculated without spin–orbit coupling, which would split Au 5d and Ba 5p."], "values": {"filled_shells": {"Ba 5p": {"electrons_per_atom": 6.0, "centre_eV": -14.23, "lower_mark_eV": -14.3, "upper_mark_eV": -14.1}, "Ni 3d": {"electrons_per_atom": 9.0, "centre_eV": -1.41, "lower_mark_eV": -3.7, "upper_mark_eV": -0.8}, "Au 5d": {"electrons_per_atom": 9.8, "centre_eV": -4.65, "lower_mark_eV": -5.9, "upper_mark_eV": -3.4}, "Ge 4s": {"electrons_per_atom": 1.6, "centre_eV": -9.53, "lower_mark_eV": -10.9, "upper_mark_eV": -2.7}, "Ge 4p": {"electrons_per_atom": 3.4, "centre_eV": -3.98, "lower_mark_eV": -7.1, "upper_mark_eV": -0.8}}, "states_at_the_fermi_level_per_eV_per_atom": 0.38, "mean_states_per_eV_per_atom_in_ranges_from_the_fermi_level": {"−1.5 to 0 eV": 0.69, "−0.3 to 0 eV": 0.32, "0 to 0.3 eV": 0.42, "0 to 1.5 eV": 0.48}, "shares_at_the_fermi_level_percent": {"Ba 5d": 22, "Ni 3d": 18, "Au 5d": 12, "Ge 4p": 10, "Ge 4s": 2, "the rest": 36}, "states_at_the_fermi_level_per_eV_per_atom_of_its_element": {"Ba 5d": 0.42, "Ni 3d": 0.7, "Au 5d": 0.077, "Ge 4s": 0.072, "Ge 4p": 0.4}}, "structure": {"cell": {"a": 6.809, "c": 17.799}, "sites": [["Ba", "6c", 0, 0, 0.2809], ["Ni", "3a", 0, 0, 0], ["Au", "18h", 0.1414, 0.8586, 0.1043], ["Ge", "3b", 0, 0, 0.5]], "relaxed_in": "r²SCAN", "starting_structure": "a calculated one from the Alexandria database"}, "ground_state": {"method": "r²SCAN", "program": "our DFT code", "energy_above_hull_meV_per_atom": 91, "magnetic_order": "none"}, "notes_on_the_results": {"notes": ["Within 1.5 eV of the Fermi level the density of states, per eV and atom and averaged over about 0.1 eV, is highest (1.53) at −1.20 eV. It stays above half of that from −1.58 to −0.98 eV, which reaches beyond those 1.5 eV. Within 1.5 eV of the Fermi level it is lowest (0.20) at −0.55 eV."]}, "run_times": {"this_property": ["Our DFT code, r²SCAN single point with density of states, 2 runs (10 atoms, 7×7×7 k-mesh, 12×12×12 k-mesh for the density of states): 38 to 50 s each on 16 vCPUs (Intel Xeon).", "Of these, the runs added for the analysis of the shells (methods run: r²SCAN) used 10 vCPU-minutes.", "Of these, the runs added for the analysis of the Fermi level (methods run: r²SCAN) used 13 vCPU-minutes.", "A calculation may also rest on runs that weren't added for it."]}}